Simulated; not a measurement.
{"property": "binding energies and charge levels of a defect pair", "host": "silicon", "formula": "Si", "space_group": "Fd-3m", "defect": "an interstitial C next to an interstitial C", "symbol": "C_i–C_i", "method": "The defects' values and the gaps are calculated by DFT, and not measured. The main ones are the hybrid HSE06's, with r²SCAN's beside them where those were obtained. The program is the DFT code, a plane-wave PAW code, at 420 eV, with one mean-value k-point in each supercell. In every functional the cell is held at r²SCAN's lattice, and the host's sites and the distances between them are r²SCAN's. At each charge r²SCAN relaxed many starts in the small cell (sites, bonds made or broken, spins and random moves), and the best of those in the main cell. HSE06 then relaxed the best few at the charges that might be stable, with further starts where a carrier might settle on one atom. In the main cell the lowest states' energies add r²SCAN's change from that k-point to a 2×2×2 mesh. Charged cells have Kumagai and Oba's correction (Phys. Rev. B 89, 195205), by our own code, with the static permittivity. Band edges are the perfect crystal's in the same functional, a hybrid's from a coarse mesh plus r²SCAN's change to a fine one, and they aren't shifted to the measured gap. Some of the pair's states weren't run in the large cell. As a check of the size, r²SCAN's lowest structures were relaxed again in the large cell. There is no spin–orbit coupling, dispersion term or vibrational energy. Each run's spin is collinear and fixed. Open shells with no net spin were tried only on dangling bonds in a covalent crystal, or where some moments had turned over by themselves. Holes on separate anions were mostly tried only with parallel spins, so their net spin is undecided.", "known_error": "Against 60 measured levels of pairs, most of them in Si and none a deep one in an oxide, this method's HSE06 missed by 0.09 eV on average and by at most 0.42, so close levels or spins may be in the wrong order, and 14 of the 60 came out metastable or at or beyond a band's edge. Against 18 measured binding energies HSE06 missed by 0.21 eV on average and by at most 0.74, nearly always binding too strongly. Other functionals' values weren't checked against measurements. Levels in wide-gap oxides and nitrides are probably less sure, since they move with the share of exact exchange. The large cell moved about 95% of r²SCAN's levels and bindings by 0.09 eV or less, though it tends to move a layered host's further. Searching 61 defects again, with three times the random moves, found a lower state in HSE06 for 5 of them, by 0.2 to 0.5 eV, and at 7 of 183 stable charges.", "definitions": "The two parts are nearest neighbours of their kinds of site, and an interstitial lies beside its partner or on an atom beside it. A binding energy is the separate parts' energy less the pair's, so it's positive where they attract. At a fixed charge the parts share it in the cheapest way that their counted states allow, which may leave a hole (h⁺) or an electron (e⁻) to the crystal. At a given Fermi level each has its own stable charge, and electrons come and go at that level. A neutral defect is the lowest of its neutral state and its charged ones with their carriers given to the crystal, at the band's edge or self-trapped. Each charge has the lowest sites, shape and spin that were found for it, so a level may join states on unlike sites. Levels are thermodynamic. Stable charges, structures and unlabelled values are HSE06's. A level at or just beyond an edge is of a localised state, and may lie inside the real gap, above all where HSE06's is too narrow. Another functional's values are for the same charges, from its own valence band, and may lie outside its own gap. They're left out where no such state was obtained in it, or its lowest isn't counted. A state isn't counted if a carrier has over 30% of its weight spread on the far half of the atoms, so shallow, hydrogen-like levels are missing, and such a donor or acceptor shows as charged across the gap. Nor is one in which the host breaks down at an extreme charge, by joining its anions with more holes than the parts bring or by further atoms leaving their sites, though most that have a milder charge's shape do count, as do most pairs with v_O at +2. Such states weren't searched in full. A state's energy is its cell's less the perfect cell's, with its electrons exchanged at the valence band's top and no reservoir for its atoms. Its nearest atoms are in Å from its middle. An atom's moment is the spin in its share of the cell, which can be a neighbour's dangling bond's. A small v is a vacancy.", "notes_with_values_in_HSE06_unless_they_name_another_method": [], "band_gap_eV": {"HSE06": 1.14, "r2SCAN": 0.77}, "binding_energies": {"at_fixed_charge": [{"reaction": "C_i(0) + C_i(0) → C_i–C_i(0)", "binding_eV": {"HSE06": 3.27, "r2SCAN": 3.03}}], "by_fermi_level_in_HSE06": [{"fermi_level": "the valence band's top", "reaction": "C_i(+1) + C_i(+1) + 2 e⁻ → C_i–C_i(0)", "binding_eV": {"HSE06": 2.62}}, {"fermi_level": "mid-gap", "reaction": "C_i(0) + C_i(0) → C_i–C_i(0)", "binding_eV": {"HSE06": 3.27}}, {"fermi_level": "the conduction band's bottom", "reaction": "C_i(-1) + C_i(-1) → C_i–C_i(0) + 2 e⁻", "binding_eV": {"HSE06": 3.01}}], "between_neutral_defects_in_HSE06": {"binding_eV": {"HSE06": 3.27}, "with_their_carriers_in_the_crystal": []}}, "stable_charges_in_HSE06": [0], "charge_transition_levels": [], "parts_alone": {"C_i": {"stable_charges_in_HSE06": [1, 0, -1], "charge_transition_levels": [{"transition": "(+1/0)", "above_valence_band_eV": {"HSE06": 0.33, "r2SCAN": 0.13, "r2SCAN_in_the_large_cell": 0.12}, "below_conduction_band_in_HSE06_eV": 0.82}, {"transition": "(0/-1)", "above_valence_band_eV": {"HSE06": 1.01, "r2SCAN": 0.7, "r2SCAN_in_the_large_cell": 0.69}, "below_conduction_band_in_HSE06_eV": 0.13}]}}, "states": [{"method": "HSE06, with r²SCAN's change to the finer mesh in its energy", "charge": 2, "stable_for_fermi_levels_eV": null, "net_spin_μB": 0, "structure": "One C lies between the sites, with 3 Si at 1.78 to 1.85 Å. One C lies between the sites, with 3 Si at 1.78 to 1.85 Å. Those two atoms are 2.67 Å apart. Of the host's other atoms, these have drawn apart: Si–Si from 2.36 to 3.30 Å and Si–Si from 2.36 to 3.30 Å.", "energy_eV": {"HSE06": -496.505}, "of_which_Kumagai_Oba_correction_eV": 0.41}, {"method": "HSE06, with r²SCAN's change to the finer mesh in its energy", "charge": 1, "stable_for_fermi_levels_eV": null, "net_spin_μB": 1, "structure": "One C lies between the sites, with 1 C at 1.27 Å and 2 Si at 1.80 to 1.90 Å. One C lies between the sites, with 1 C at 1.27 Å and 2 Si at 1.80 to 1.90 Å. Those two atoms are 1.27 Å apart. Of the host's other atoms, these have drawn apart: Si–Si from 2.36 to 3.36 Å and Si–Si from 2.36 to 3.37 Å. Its largest moments, in μB, are 0.29 on Si, 0.12 on C and 0.12 on C.", "energy_eV": {"HSE06": -497.149}, "of_which_Kumagai_Oba_correction_eV": 0.146}, {"method": "HSE06, with r²SCAN's change to the finer mesh in its energy", "charge": 0, "stable_for_fermi_levels_eV": [0.0, 1.14], "net_spin_μB": 0, "structure": "One C lies between the sites, with 1 C at 1.37 Å and 2 Si at 1.87 Å. One C lies between the sites, with 1 C at 1.37 Å and 2 Si at 1.87 Å. Those two atoms are 1.37 Å apart. Of the host's other atoms, these have drawn apart: Si–Si from 2.36 to 3.16 Å and Si–Si from 2.36 to 3.16 Å.", "energy_eV": {"HSE06": -497.554}, "of_which_Kumagai_Oba_correction_eV": 0, "nearest_atoms": ["C 0.48 0.00 0.48", "C -0.48 0.00 -0.48", "Si 2.09 -0.95 0.30", "Si -2.09 0.95 -0.30", "Si -0.30 -0.95 -2.09", "Si 0.30 0.95 2.09", "Si -0.92 2.51 0.93", "Si 0.92 -2.51 -0.92", "Si 3.44 0.64 -0.76", "Si 0.76 0.64 -3.44", "Si -3.45 -0.65 0.76", "Si -0.76 -0.65 3.45"], "next_state_found": {"method": "HSE06", "higher_by_eV": {"HSE06": 0.37}, "net_spin_μB": 0, "structure": "One C lies between the sites, with 1 C at 1.31 Å and 2 Si at 1.79 to 1.83 Å. One C lies between the sites, with 1 C at 1.31 Å and 2 Si at 1.79 to 1.83 Å. Those two atoms are 1.31 Å apart. Of the host's other atoms, these have drawn apart: Si–Si from 2.36 to 3.38 Å and Si–Si from 2.36 to 3.38 Å."}}, {"method": "HSE06, with r²SCAN's change to the finer mesh in its energy", "charge": -1, "stable_for_fermi_levels_eV": null, "net_spin_μB": 1, "structure": "One C lies between the sites, with 3 Si at 1.76 to 1.80 Å. One C lies between the sites, with 3 Si at 1.78 to 1.85 Å. Those two atoms are 2.66 Å apart. Of the host's other atoms, these have drawn apart: Si–Si from 2.36 to 3.23 Å and Si–Si from 2.36 to 3.30 Å. Its largest moments, in μB, are 0.55 on C.", "energy_eV": {"HSE06": -496.156}, "of_which_Kumagai_Oba_correction_eV": 0.066}, {"method": "HSE06, with r²SCAN's change to the finer mesh in its energy", "charge": -2, "stable_for_fermi_levels_eV": null, "net_spin_μB": 0, "structure": "One C lies between the sites, with 3 Si at 1.76 to 1.81 Å. One C lies between the sites, with 3 Si at 1.76 to 1.81 Å. Those two atoms are 2.65 Å apart. Of the host's other atoms, these have drawn apart: Si–Si from 2.36 to 3.23 Å and Si–Si from 2.36 to 3.23 Å.", "energy_eV": {"HSE06": -494.912}, "of_which_Kumagai_Oba_correction_eV": 0.331}], "search": {"charges_tried": [-4, -3, -2, -1, 0, 1, 2, 3, 4], "r2SCAN_relaxations_in_the_small_cell": 623, "r2SCAN_relaxations_in_the_main_cell": 41, "HSE06_relaxations": 12}, "host_crystal": {"lattice": "relaxed in r²SCAN", "primitive_cell_Å": ["0.0000 2.7221 -2.7221", "-2.7221 -2.7221 0.0000", "0.0000 2.7221 2.7221"], "atoms_Å": ["Si -2.0415 0.6805 -2.0416", "Si -0.6805 2.0416 2.0416"], "static_permittivity_in_r2SCAN_xx_yy_zz": [11.7, 11.7, 11.7], "supercells": {"small": {"atoms": 64, "nearest_image_Å": 10.9}, "main": {"atoms": 216, "nearest_image_Å": 16.3, "matrix": [[-3, -6, -3], [-3, 0, 3], [-3, 0, -3]], "k_point": [0.23, -0.23, -0.25]}, "large": {"atoms": 512, "nearest_image_Å": 21.8}}}, "run_times": ["search of many r²SCAN relaxations, four at a time, in the small cell, 12 runs (65 to 66 atoms): 768 to 1,372 s each on 16 vCPUs (AMD EPYC).", "r²SCAN relaxation, in the main cell, 41 runs: 70 to 861 s each on 8 vCPUs (AMD EPYC, Intel Xeon).", "HSE06 band edges, in the primitive cell (2 atoms): 7 s on 32 vCPUs (AMD EPYC).", "r²SCAN band edges, in the primitive cell, 2 runs (2 atoms): 6 to 14 s each on 32 vCPUs (AMD EPYC).", "HSE06 relaxation, in the main cell, 12 runs: 7 to 17 s each on one H100.", "r²SCAN single point, in the main cell on 2×2×2 k-points, 20 runs: 87 to 366 s each on 16 vCPUs (AMD EPYC, Intel Xeon).", "r²SCAN single point, in the main cell, 9 runs: 60 to 221 s each on 8 vCPUs (AMD EPYC).", "r²SCAN relaxation, in the large cell: 113 s on 32 vCPUs (AMD EPYC).", "r²SCAN relaxation, in the large cell, 4 runs: 10 to 17 s each on one H100.", "r²SCAN relaxation, in the main cell: 122 s on 16 vCPUs (Intel Xeon).", "HSE06 relaxation, in the main cell: 335 s on 16 vCPUs (Intel Xeon).", "r²SCAN single point, in the main cell: 41 s on 16 vCPUs (Intel Xeon)."]}